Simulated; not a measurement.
{"material": "amorphous Si₂N₂O", "defect": "Ba in place of Si", "method": "These results are calculated by density functional theory, in the hybrid HSE06 unless a key names another functional. The film is modelled by 6 periodic cells, with no surface, which were chosen from 32 for a low energy, a wide gap and few dangling bonds. First the learned potential PET-MAD-S 1.6 quenched 1 from the melt at about 60 K/ps, with springs to keep hot anions from pairing; learned NEP potentials quenched 5 from the melt at about 4 K/ps and a chosen density, with springs against gas molecules, and the learned PET-MAD-S 1.6 annealed those. r²SCAN then aged each by keeping whichever of over 100 local disturbances lowered it, and r²SCAN+rVV10 relaxed it to zero stress. Plain r²SCAN then relaxed its atoms once more. Each site is a random Si atom of a cell. The film only relaxes about the defect, and isn't melted or annealed with it, so an impurity that was there during growth may be bonded otherwise. Our plane-wave PAW DFT code relaxed each charge at fixed volume and spin, first in r²SCAN (500 eV) from distorted starts and from the neighbouring charges' structures, and then in HSE06 (450 eV) from the best of those, at the k-point (¼, ¼, ¼), with Γ too for the band edges. Spin–orbit coupling and zero-point motion are left out. Charged cells have Kumagai and Oba's correction, and vertical levels that of Gake et al., both in our own code, with the film's dielectric constants from perturbation theory in r²SCAN, at Γ in one to three of its cells. A carrier that is trapped away from the defect gets a point charge of its own, even in a neutral cell. Where such a neutral has one pair and no spin, the defect's point charge is shifted by the dipole of the ions' moves. With a distant carrier the correction is rough, and can be off by more than the error stated below.", "known_error": "In our tests, mostly on vacancies, H and main-group guests in oxides and nitrides, a site's thermodynamic level in HSE06 moved by 0.05 eV in VASP at the same structures (root mean square), by 0.2 in a cell four times as large, and by 0.2 with 60% more starts, which moved a mean of six sites by 0.1. Most hardly moved, and a few by 1 eV or more. Those starts moved HSE06's vertical levels by 0.4 eV, and formation energies in both HSE06 and r²SCAN by 0.2, apart from two sites in Si₃N₄. Where we compared them, HSE06's gaps of such cells lay from about 1.5 eV under measured ones (SiO₂ and AlN) to about 1 over (Nb₂O₅), so whether a level near an edge is in a real film's gap isn't settled.", "check_against_measurements": "We found no measured level of an identified defect in an amorphous nitride. In HSE06, eleven vertical levels in amorphous oxides were 0.9 eV from measured absorption, photoemission and detrapping energies (root mean square), which misses our bar of 0.6, though an absorption also has the attraction that these leave out. The error in a change was 1.2 eV, against 2.1 for predicting none. HSE06's thermodynamic levels in two silicate glasses failed against redox potentials in melts: under 80% of pairs were in order, and changes were worse than predicting none. A melt compensates each charge and these cells don't, and the errors follow the defect's charge, by about 1 eV for each unit.", "definitions": "A level is the Fermi level at which two relaxed charges are equal in energy, whatever barrier lies between them. A vertical level keeps the atoms of its first charge, and has no attraction between electron and hole. Each method's edges are its own highest filled and lowest empty levels of the same cell with nothing added. They can be tail states, and they and the film's own traps can lie on the miscoordinated atoms that a fast quench leaves. U is the level at which a charge gains an electron less that at which it loses one. It is given only at sites where every carrier is on or beside the defect, and the spin on the Ba changes in both steps with no bond between anions made or broken, so its mean needn't be the difference of the mean levels. A carrier counts as spread if under about half of it lies in a sphere of 15 atoms' volume. So small a cell can't hold a shallow, hydrogen-like state. A state with no unpaired electron is spin-restricted. Each method has its own state of each charge, which is the lowest that it found before any correction, except that one with a spread carrier has to be 0.7 eV lower to count, and one with a carrier trapped elsewhere 0.5 eV. Charges that weren't tried can be lower, as the film itself can trap further carriers. A bond is any contact within 0.45 Å of the covalent radii's sum that no third atom bridges at over 80°. But two cations, or two anions, that have two N or O neighbours in common count as bonded only if they share a filled orbital near the gap. Formation energies have the Fermi level at the method's own valence edge, and exchange atoms with bcc Ba and Si. They leave out what the glass itself gained, where undoing the defect shows a gain. If the Ba held all the change, its formal valence would be the charge plus 4.", "charges_tried": ["0", "−1", "−2"], "sites": 6, "levels": [{"charges": "0/−1", "above_valence_edge_in_hse06_ev": null, "below_conduction_edge_in_hse06_ev": null, "above_valence_edge_by_site_in_hse06_ev": [3.21, null, 0.69, 0.92, 0.75, 1.97], "above_valence_edge_where_all_carriers_are_on_or_beside_the_defect_in_hse06_ev": {"mean": 1.44, "standard_deviation": 0.74, "sites": 2}, "above_valence_edge_in_r2scan_ev": null, "notes_on_hse06": ["At 2 of the 6 sites the spin changes on the atoms beside the Ba, and hardly on the Ba itself.", "At 1 of the 6 sites a carrier lies mainly on the film's atoms beyond the defect's first neighbours at charge 0, in a trap that the film has anyway or that the defect made.", "At 1 of the 6 sites there is no value, as our model of point charges can't reliably place the carriers of charge −1.", "At 1 of the 6 sites a carrier lies mainly on the film's atoms beyond the defect's first neighbours at charge 0 and −1, in a trap that the film has anyway or that the defect made.", "At 1 of the 6 sites a carrier lies mainly on the film's atoms beyond the defect's first neighbours at charge −1, in a trap that the film has anyway or that the defect made."]}, {"charges": "−1/−2", "above_valence_edge_in_hse06_ev": null, "below_conduction_edge_in_hse06_ev": null, "above_valence_edge_by_site_in_hse06_ev": [2.07, null, 1.19, 1.34, 1.34, 2.07], "above_valence_edge_where_all_carriers_are_on_or_beside_the_defect_in_hse06_ev": {"mean": 1.83, "standard_deviation": 0.42, "sites": 3}, "above_valence_edge_in_r2scan_ev": null, "notes_on_hse06": ["At 3 of the 6 sites the spin changes on the atoms beside the Ba, and hardly on the Ba itself.", "At 2 of the 6 sites a carrier lies mainly on the film's atoms beyond the defect's first neighbours at charge −1, in a trap that the film has anyway or that the defect made.", "At 1 of the 6 sites there is no value, as our model of point charges can't reliably place the carriers of charge −1."]}, {"charges": "0/−2", "above_valence_edge_in_hse06_ev": {"mean": 1.6, "standard_deviation": 0.68, "sites": 6}, "below_conduction_edge_in_hse06_ev": {"mean": 3.09, "standard_deviation": 0.52, "sites": 6}, "above_valence_edge_by_site_in_hse06_ev": [2.64, 1.82, 0.94, 1.13, 1.05, 2.02], "above_valence_edge_where_all_carriers_are_on_or_beside_the_defect_in_hse06_ev": {"mean": 1.4, "standard_deviation": 0.54, "sites": 3}, "above_valence_edge_in_r2scan_ev": {"mean": 0.97, "standard_deviation": 0.65, "sites": 6}, "notes_on_hse06": ["At 3 of the 6 sites a carrier lies mainly on the film's atoms beyond the defect's first neighbours at charge 0, in a trap that the film has anyway or that the defect made."]}], "vertical_levels": [{"from_charge": "−1", "to_charge": "−2", "above_valence_edge_in_hse06_ev": {"mean": 3.21, "standard_deviation": 0.42, "sites": 3}, "below_conduction_edge_in_hse06_ev": {"mean": 1.64, "standard_deviation": 0.41, "sites": 3}, "above_valence_edge_by_site_in_hse06_ev": [3.52, null, null, 2.73, null, 3.38], "notes_on_hse06": ["At 3 of the 6 sites there is no value, as a carrier lay away from the defect, the orbital nearest the gap wasn't the defect's, the changed state wasn't found on it, a calculation failed, or a relaxed state is in doubt. Any mean leaves such sites out."]}, {"from_charge": "−2", "to_charge": "−1", "above_valence_edge_in_hse06_ev": {"mean": 1.08, "sites": 1}, "below_conduction_edge_in_hse06_ev": {"mean": 3.54, "sites": 1}, "above_valence_edge_by_site_in_hse06_ev": [null, null, null, null, null, 1.08], "notes_on_hse06": ["At 5 of the 6 sites there is no value, as a carrier lay away from the defect, the orbital nearest the gap wasn't the defect's, the changed state wasn't found on it, a calculation failed, or a relaxed state is in doubt. Any mean leaves such sites out."]}], "states_in_hse06": [{"charge": "0", "sites_by_where_its_carriers_lie": {"some trapped elsewhere in the film": 3, "on or beside the defect": 3}, "sites_where_it_is_the_lowest_of_the_charges_tried_somewhere_in_the_gap": 5, "sites_where_the_lowest_charge_is_unknown_as_one_has_no_energy": 1, "sites_by_unpaired_electrons": {"0": 5, "2": 1}, "sites_by_element_with_most_spin": {"N": 1}, "sites_with_a_new_bond_between_anions": {"N–N": 4, "N–O": 1}, "the_guests_spin_and_bonds_are_of": "the 3 of these sites with no carrier elsewhere", "bonds_of_the_added_Ba": {"N": {"mean_number": 5.0, "mean_length_angstrom": 2.9}, "O": {"mean_number": 3.3, "mean_length_angstrom": 2.75}}, "formation_energy_in_r2scan_ev": {"mean": 3.91, "standard_deviation": 1.27, "sites": 6}}, {"charge": "−1", "sites_by_where_its_carriers_lie": {"on or beside the defect": 3, "some trapped elsewhere in the film": 3}, "sites_where_it_is_the_lowest_of_the_charges_tried_somewhere_in_the_gap": 4, "sites_where_the_lowest_charge_is_unknown_as_one_has_no_energy": 1, "sites_by_unpaired_electrons": {"1": 6}, "sites_by_element_with_most_spin": {"N": 5, "O": 1}, "the_guests_spin_and_bonds_are_of": "the 3 of these sites with no carrier elsewhere", "spin_on_the_added_Ba_where_the_state_has_unpaired_electrons": {"mean": 0.0, "standard_deviation": 0.0, "sites": 3}, "bonds_of_the_added_Ba": {"N": {"mean_number": 6.0, "mean_length_angstrom": 2.93}, "O": {"mean_number": 4.0, "mean_length_angstrom": 2.8}}, "formation_energy_in_r2scan_ev": null}, {"charge": "−2", "sites_where_it_is_the_lowest_of_the_charges_tried_somewhere_in_the_gap": 5, "sites_where_the_lowest_charge_is_unknown_as_one_has_no_energy": 1, "sites_by_unpaired_electrons": {"0": 6}, "bonds_of_the_added_Ba": {"N": {"mean_number": 4.7, "mean_length_angstrom": 2.91}, "O": {"mean_number": 3.0, "mean_length_angstrom": 2.75}}, "formation_energy_in_r2scan_ev": {"mean": 5.85, "standard_deviation": 1.04, "sites": 6}}], "film": {"cells": 6, "atoms_in_a_cell": {"N": 44, "O": 22, "Si": 44}, "atoms_of_all_its_cells_by_number_of_bonds_in_r2scan": {"N": {"2": 3, "3": 257, "4": 4}, "O": {"2": 128, "3": 4}, "Si": {"4": 259, "5": 5}}, "density_in_r2scan_rvv10_g_per_cm3": 2.84, "static_dielectric_constant_in_r2scan": 6.31, "electronic_dielectric_constant_in_r2scan": 3.33, "gap_in_hse06_ev": 4.68, "gap_in_r2scan_ev": 3.73, "cells_found_to_trap_one_hole_stably_with_nothing_added_in_hse06": "6 of 6", "level_of_that_hole_above_valence_edge_in_hse06_ev": {"mean": 0.44, "standard_deviation": 0.3, "sites": 6}, "cells_found_to_trap_one_electron_stably_with_nothing_added_in_hse06": "6 of 6", "level_of_that_electron_above_valence_edge_in_hse06_ev": {"mean": 3.75, "standard_deviation": 0.5, "sites": 6}}, "run_times": ["a batch of r²SCAN relaxations in our DFT code, 87 runs (110 atoms): 11 to 764 s each on 16 vCPUs (AMD EPYC).", "a batch of r²SCAN single points in our DFT code, 6 runs (110 atoms): 8 to 13 s each on 16 vCPUs (AMD EPYC).", "a batch of HSE06 relaxations in our DFT code, 42 runs (110 atoms): 58 to 2,064 s each on 16 vCPUs (AMD EPYC).", "a batch of HSE06 single points in our DFT code, 9 runs (110 atoms): 23 to 429 s each on 16 vCPUs (AMD EPYC).", "a further r²SCAN relaxation in our DFT code, 4 runs: 44 to 132 s each on 8 vCPUs (Intel Xeon).", "a further HSE06 relaxation in our DFT code, 4 runs: 182 to 703 s each on 8 vCPUs (Intel Xeon).", "a further r²SCAN relaxation in our DFT code, 6 runs (110 atoms): 102 to 151 s each on 4 vCPUs (Intel Xeon).", "a further HSE06 relaxation in our DFT code: 212 s on 16 vCPUs (Intel Xeon)."]}